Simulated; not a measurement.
{"formula": "Ag8GaAl4", "space_group": "Amm2", "property": "Bader charges", "method": {"name": "r²SCAN, with Bader's analysis of the density", "program": "our DFT code", "known_error": "In our tests on over 100 crystals, our DFT code's and VASP's mean charges of an element differed by 0.01 e in the median, and by about 0.3 e at most, in perchlorates, where our DFT code's match a calculation with all the electrons."}, "notes": ["Sites are numbered by element in the order of the structure's list, and are given only where an element's atoms differ by 0.05 e or more.", "A Bader charge is not an oxidation state: in a salt it's usually smaller, and in an alloy it also counts how the atoms share the space.", "Our own script averages the atoms' charges, and gives any maximum of the density on a bond between two like atoms of a non-metal or metalloid to those atoms.", "Electrons between the atoms, as in an electride, count as an atom's unless the density has a maximum there."], "structure": {"cell": {"a": 2.956, "b": 4.612, "c": 31.854}, "sites": [["Ag", "2a", 0, 0, 0], ["Ag", "2a", 0, 0, 0.1449], ["Ag", "2a", 0, 0, 0.2936], ["Ag", "2a", 0, 0, 0.6953], ["Ag", "2b", 0.5, 0, 0.3709], ["Ag", "2b", 0.5, 0, 0.5247], ["Ag", "2b", 0.5, 0, 0.7724], ["Ag", "2b", 0.5, 0, 0.9233], ["Ga", "2a", 0, 0, 0.6017], ["Al", "2a", 0, 0, 0.4475], ["Al", "2a", 0, 0, 0.8474], ["Al", "2b", 0.5, 0, 0.0728], ["Al", "2b", 0.5, 0, 0.2189]], "relaxed_in": "r²SCAN", "starting_structure": "a calculated one from the Alexandria database"}, "values": {"mean_charges_e": {"Ag": -0.48, "Ga": -0.03, "Al": 0.96}, "charges_of_unlike_sites_e": {"Ag1": -0.41, "Ag2": -0.7, "Ag3": -0.37, "Ag4": -0.38, "Ag5": -0.59, "Ag6": -0.45, "Ag7": -0.34, "Ag8": -0.6, "Al1": 0.91, "Al2": 0.95, "Al3": 1.03, "Al4": 0.98}, "mean_basin_volumes_Å3": {"Ag": 19.0, "Ga": 17.6, "Al": 11.9}}, "ground_state": {"method": "r²SCAN", "program": "our DFT code", "energy_above_hull_meV_per_atom": 21, "magnetic_order": "none"}, "run_times": {"this_property": ["Our DFT code, r²SCAN single point with Bader charges (13 atoms, 416 k-points): 31 s on 16 vCPUs (AMD EPYC)."]}}